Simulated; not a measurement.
{"material": "amorphous SiO₂/largely crystalline HfO₂ with an oxide layer of 75% Zr and 25% Na", "family": "dipole layers between amorphous silica and largely crystalline hafnia", "design": {"dopant": "Zr", "codopant": "Na", "share": 25}, "added_cations_1e14_per_cm2": {"Na": 1.81, "Zr": 5.44}, "method": "Learned potentials made this structure. NEP89 quenched the two films, and PET-MAD relaxed them, and then, with every mass set to 25 u, melted the middle of the stack at 5000 K, held it at 3200 K for 4.5 ps, cooled it to 1400 K in 9 ps and then to 100 K, and relaxed it. r²SCAN at 500 eV (PAW, Γ point, dipole correction) then relaxed it for up to 12 steps, towards 0.12 eV/Å. Atoms tagged 0 stayed where the potentials put them, and those tagged 2 moved as one body. The undoped stacks' and crystalline oxides' values were calculated beforehand in the DFT code, with the same PAW files. A threshold shift is the vacuum step of a blank, which is the same stack with a layer of HfO₂, less this stack's.", "check_against_measurements": "This method missed its check: for six elements, differences between mean shifts were 0.32 V off, where 0.25 was allowed and predicting no change gives 0.44. That supports a large change's direction, and not its size. The other quantities are unchecked. No measured shift was compared for Na. No measured shift was compared for Zr.", "limits": "There is no silicon channel, gate metal or fixed charge, and the layer was put at the interface by hand. The potentials have no explicit long-range electrostatics. PET-MAD's energies favour large dipoles more than r²SCAN's do, so it probably exaggerates differences between layers. The slab's free faces can set its gap. The melt's height is fixed by an assumed volume for each oxide, which the added thickness mostly repeats.", "note": "This is one small glass. Its step scatters from glass to glass by 0.6 to 1.2 V, depending on the layer, so only the mean of many is a prediction. A state's shares are as the DFT code divides it among the atoms, and another division would give other shares.", "zero_of_the_shifts": "The blank only adds HfO₂ to HfO₂, which should shift nothing, yet its vacuum step lies 0.26 ± 0.05 V from that of the stack with no layer, for an unknown cause. So the zero of these shifts is unsure by about that much, and those from the blank were mostly more negative than the measured ones.", "threshold_shift_of_all_cells_V": {"mean": -0.462, "standard_error": 0.076, "cells": 128, "mean_from_the_stack_with_no_layer": -0.198}, "r2SCAN": {"vacuum_step_hafnia_less_silica_eV": -2.099, "slab_gap_eV": 3.132, "highest_filled_state_shares": {"Si": 0.06, "O": 0.93, "Hf": 0.0, "Na": 0.02, "Zr": 0.0}, "lowest_empty_state_shares": {"Si": 0.0, "O": 0.4, "Hf": 0.59, "Na": 0.0, "Zr": 0.0}, "threshold_shift_V": 0.405, "largest_force_left_eV_per_angstrom": 0.184, "dopants": {"Na": {"effective_coordination_number": 3.5, "oxygen_bond_angstrom": 2.353, "share_of_its_oxygens_on_Si": 1.0, "share_of_its_oxygens_on_Hf": 0.0}, "Zr": {"effective_coordination_number": 4.57, "oxygen_bond_angstrom": 2.029, "share_of_its_oxygens_on_Si": 0.48, "share_of_its_oxygens_on_Hf": 0.48}}, "Si_O_Si_bridges": 41, "oxygens_on_one_Si": 14, "O_O_bonds": 0}, "structure_from_the_learned_potentials": {"cell_angstrom": [10.5, 10.5, 29.0], "elements": "Si O O O O O Si O O O O O Si Si O Si O O O Si O O O Si O Si Si Si O O Si Si O Si Si Si O O O Si Si O Si O O Si O O O O O Si O Si O O O O Si O Si O Si O O O O O O O O O O O O O O O Hf Hf O O O O O Hf Hf Hf Hf O O O O O O O Hf O Hf Hf O Hf O Hf Hf O O O O O Hf O O O O O O Hf O O O Hf O O Hf Hf O Hf O O Hf O Hf Hf O Hf O O O O O O Hf Hf O O Na O Zr Zr O O Na O O Zr O Zr O O O Zr O O Zr", "tags": "110111110011111110000100100001110110001000001000001010101010001011100111111222121221212111212211212222212221112112122112121111122212212211122211111111111111111111111", "positions_angstrom": [[9.48, 2.355, 11.543], [3.19, 4.36, 12.696], [5.498, 1.942, 7.822], [6.106, 7.914, 11.88], [8.466, 1.32, 12.072], [4.802, 6.947, 9.745], [3.479, 6.029, 9.622], [1.064, 0.952, 14.56], [8.62, 5.064, 6.722], [3.021, 6.167, 8.028], [1.859, 9.789, 11.015], [8.911, 3.825, 11.085], [5.373, 8.267, 10.487], [4.754, 1.594, 13.141], [5.515, 5.322, 12.122], [10.184, 7.613, 13.684], [7.981, 6.079, 11.903], [2.45, 4.68, 5.819], [6.457, 4.384, 8.051], [3.416, 8.642, 6.283], [3.221, 0.674, 7.462], [8.257, 5.771, 9.287], [1.993, 8.897, 7.079], [6.089, 3.212, 6.999], [8.325, 5.571, 16.273], [8.752, 9.887, 7.344], [2.376, 6.126, 6.513], [6.188, 8.374, 7.834], [5.011, 3.895, 5.996], [3.595, 1.332, 9.882], [4.492, 4.185, 11.682], [3.239, 0.097, 10.959], [9.232, 0.253, 6.044], [8.919, 5.411, 10.746], [3.157, 3.934, 14.262], [0.744, 7.982, 7.605], [3.233, 3.182, 7.814], [9.786, 8.64, 7.516], [0.887, 7.851, 9.168], [7.53, 5.58, 7.838], [8.826, 3.444, 6.623], [0.48, 1.343, 7.662], [0.002, 1.269, 6.102], [3.533, 9.895, 5.252], [3.918, 4.502, 10.178], [3.462, 3.5, 6.215], [7.404, 2.807, 6.152], [4.726, 8.61, 7.216], [8.807, 0.345, 8.663], [3.287, 2.171, 5.308], [9.15, 8.183, 14.817], [3.953, 1.818, 8.363], [0.238, 2.67, 12.623], [2.821, 0.724, 5.855], [5.138, 2.717, 11.98], [9.991, 2.781, 5.695], [3.531, 0.736, 12.46], [9.069, 2.975, 8.165], [6.566, 6.47, 12.493], [6.768, 6.92, 7.416], [9.789, 1.638, 8.722], [0.836, 6.633, 6.675], [0.488, 2.406, 14.207], [7.237, 9.408, 7.17], [4.381, 9.475, 10.737], [10.36, 1.916, 10.194], [9.81, 2.997, 15.141], [3.229, 7.18, 5.602], [1.272, 0.677, 5.341], [10.399, 5.992, 10.879], [5.766, 0.714, 14.005], [6.43, 8.756, 9.386], [1.001, 1.96, 19.946], [8.97, 5.447, 20.055], [8.981, 1.965, 20.029], [10.078, 5.439, 23.698], [2.021, 5.444, 23.738], [7.589, 3.696, 21.93], [2.515, 1.991, 18.37], [0.873, 0.189, 23.318], [4.162, 10.116, 17.903], [10.115, 3.688, 21.741], [2.022, 8.938, 23.738], [1.532, 8.787, 16.401], [4.822, 5.45, 23.679], [10.402, 0.24, 19.572], [3.453, 8.943, 22.203], [10.365, 3.632, 19.605], [2.377, 5.374, 18.136], [3.737, 8.936, 20.089], [4.824, 1.95, 23.681], [3.494, 7.122, 18.097], [10.115, 7.19, 21.742], [4.864, 7.195, 21.721], [1.459, 0.348, 18.121], [6.513, 0.224, 18.135], [8.706, 5.446, 22.226], [6.268, 2.079, 19.701], [8.705, 1.946, 22.225], [0.873, 7.191, 23.32], [7.591, 7.198, 21.93], [6.114, 0.198, 23.313], [4.823, 8.948, 23.677], [5.446, 0.148, 16.063], [0.874, 3.69, 23.32], [2.335, 0.19, 21.92], [4.863, 3.694, 21.725], [6.266, 8.851, 19.798], [6.887, 9.18, 16.239], [3.726, 5.445, 20.076], [6.115, 3.697, 23.313], [9.0, 3.692, 18.09], [8.993, 0.245, 18.109], [7.263, 5.448, 23.742], [3.751, 1.855, 19.967], [2.337, 3.694, 21.923], [10.078, 8.946, 23.697], [7.683, 9.023, 18.378], [6.521, 7.12, 17.806], [2.025, 1.94, 23.737], [1.089, 5.804, 16.714], [6.115, 7.198, 23.31], [6.58, 1.956, 16.334], [1.263, 8.144, 13.63], [4.99, 7.189, 19.558], [7.775, 5.498, 18.348], [3.928, 1.764, 16.787], [3.454, 1.943, 22.206], [7.265, 1.95, 23.748], [7.587, 0.2, 21.931], [5.182, 3.846, 19.679], [7.262, 8.949, 23.743], [3.453, 5.445, 22.205], [5.123, 0.124, 19.634], [2.334, 7.193, 21.918], [8.705, 8.949, 22.224], [8.968, 9.0, 20.091], [6.417, 3.946, 17.891], [1.305, 3.532, 18.04], [4.862, 0.196, 21.724], [10.082, 1.94, 23.694], [10.113, 0.186, 21.738], [10.226, 7.233, 19.69], [7.684, 1.978, 18.235], [4.116, 2.589, 14.328], [3.897, 4.77, 15.422], [7.938, 9.819, 12.469], [0.969, 8.779, 19.477], [2.5, 8.988, 18.089], [7.535, 7.361, 15.63], [6.284, 5.544, 19.842], [9.001, 7.341, 18.104], [1.32, 4.347, 11.314], [3.871, 3.894, 18.083], [6.575, 6.707, 14.091], [0.962, 7.853, 11.065], [1.615, 3.609, 14.636], [10.189, 4.915, 15.645], [9.75, 8.188, 12.236], [2.503, 6.54, 10.79], [3.883, 9.74, 15.196], [2.002, 9.674, 14.752], [10.228, 6.002, 14.005], [0.972, 5.603, 19.552], [5.052, 3.318, 16.398]]}, "structure_after_r2SCAN": {"cell_angstrom": [10.5, 10.5, 29.0], "elements": "Si O O O O O Si O O O O O Si Si O Si O O O Si O O O Si O Si Si Si O O Si Si O Si Si Si O O O Si Si O Si O O Si O O O O O Si O Si O O O O Si O Si O Si O O O O O O O O O O O O O O O Hf Hf O O O O O Hf Hf Hf Hf O O O O O O O Hf O Hf Hf O Hf O Hf Hf O O O O O Hf O O O O O O Hf O O O Hf O O Hf Hf O Hf O O Hf O Hf Hf O Hf O O O O O O Hf Hf O O Na O Zr Zr O O Na O O Zr O Zr O O O Zr O O Zr", "tags": "110111110011111110000100100001110110001000001000001010101010001011100111111222121221212111212211212222212221112112122112121111122212212211122211111111111111111111111", "positions_angstrom": [[9.327, 2.411, 11.478], [3.04, 4.424, 12.51], [5.498, 1.942, 7.822], [6.046, 8.003, 11.834], [8.334, 1.306, 11.888], [4.791, 7.042, 9.676], [3.505, 6.074, 9.59], [0.946, 1.196, 14.448], [8.62, 5.064, 6.722], [3.021, 6.167, 8.028], [1.812, 9.823, 11.09], [8.744, 3.852, 10.967], [5.324, 8.348, 10.451], [4.623, 1.757, 13.113], [5.401, 5.464, 12.273], [10.092, 7.799, 13.603], [7.88, 6.123, 11.826], [2.45, 4.68, 5.819], [6.457, 4.384, 8.051], [3.416, 8.642, 6.283], [3.221, 0.674, 7.462], [8.284, 5.847, 9.249], [1.993, 8.897, 7.079], [6.089, 3.212, 6.999], [7.973, 5.918, 16.24], [8.752, 9.887, 7.344], [2.376, 6.126, 6.513], [6.188, 8.374, 7.834], [5.011, 3.895, 5.996], [3.534, 1.379, 9.876], [4.461, 4.322, 11.661], [3.174, 0.151, 10.946], [9.232, 0.253, 6.044], [8.867, 5.444, 10.724], [2.946, 4.105, 14.091], [0.744, 7.982, 7.605], [3.233, 3.182, 7.814], [9.786, 8.64, 7.516], [0.887, 7.848, 9.171], [7.53, 5.58, 7.838], [8.826, 3.444, 6.623], [0.48, 1.343, 7.662], [0.002, 1.269, 6.102], [3.533, 9.895, 5.252], [4.035, 4.582, 10.11], [3.462, 3.5, 6.215], [7.404, 2.807, 6.152], [4.726, 8.61, 7.216], [8.807, 0.345, 8.663], [3.287, 2.171, 5.308], [9.222, 8.713, 14.646], [3.953, 1.818, 8.363], [-0.002, 2.836, 12.589], [2.821, 0.724, 5.855], [5.078, 2.851, 11.971], [9.991, 2.781, 5.695], [3.441, 0.841, 12.424], [9.069, 2.975, 8.165], [6.53, 6.6, 12.502], [6.768, 6.92, 7.416], [9.789, 1.638, 8.722], [0.836, 6.633, 6.675], [0.294, 2.636, 14.168], [7.237, 9.408, 7.17], [4.319, 9.543, 10.685], [10.333, 1.967, 10.196], [9.633, 3.192, 15.143], [3.229, 7.18, 5.602], [1.272, 0.677, 5.341], [10.378, 5.949, 10.92], [5.648, 0.946, 14.0], [6.435, 8.822, 9.386], [0.564, 2.351, 19.759], [8.503, 5.853, 19.888], [8.538, 2.388, 19.906], [9.63, 5.83, 23.549], [1.573, 5.836, 23.588], [7.141, 4.088, 21.78], [2.082, 2.404, 18.201], [0.425, 0.58, 23.169], [3.902, 10.25, 17.699], [9.668, 4.08, 21.591], [1.574, 9.329, 23.588], [1.299, 9.199, 16.087], [4.375, 5.842, 23.53], [10.034, 0.577, 19.414], [3.006, 9.335, 22.054], [9.926, 4.012, 19.462], [1.958, 5.754, 18.092], [3.272, 9.352, 19.943], [4.376, 2.341, 23.532], [3.061, 7.469, 17.983], [9.667, 7.582, 21.592], [4.416, 7.587, 21.571], [1.124, 0.7, 17.999], [6.143, 0.581, 18.024], [8.258, 5.838, 22.076], [5.817, 2.452, 19.54], [8.258, 2.338, 22.076], [0.426, 7.582, 23.17], [7.143, 7.59, 21.78], [5.666, 0.59, 23.163], [4.375, 9.339, 23.528], [5.228, 0.395, 15.956], [0.427, 4.081, 23.17], [1.887, 0.582, 21.77], [4.415, 4.085, 21.575], [5.826, 9.298, 19.786], [6.694, 9.438, 16.178], [3.256, 5.808, 19.941], [5.668, 4.089, 23.163], [8.622, 4.069, 17.906], [8.623, 0.632, 18.01], [6.815, 5.84, 23.593], [3.29, 2.241, 19.816], [1.89, 4.085, 21.773], [9.63, 9.338, 23.548], [7.231, 9.374, 18.326], [6.061, 7.555, 17.944], [1.577, 2.331, 23.588], [0.639, 6.268, 16.721], [5.668, 7.589, 23.16], [6.259, 2.298, 16.242], [1.21, 8.153, 13.47], [4.565, 7.604, 19.442], [7.276, 5.902, 18.244], [3.621, 2.036, 16.796], [3.007, 2.334, 22.056], [6.818, 2.341, 23.598], [7.139, 0.591, 21.782], [4.724, 4.21, 19.539], [6.815, 9.341, 23.594], [3.006, 5.837, 22.056], [4.669, 0.494, 19.466], [1.887, 7.585, 21.769], [8.257, 9.34, 22.074], [8.564, 9.345, 19.959], [6.005, 4.328, 17.782], [0.838, 3.931, 17.831], [4.414, 0.588, 21.575], [9.635, 2.332, 23.544], [9.666, 0.578, 21.589], [9.795, 7.599, 19.518], [7.297, 2.341, 18.126], [3.862, 2.728, 14.254], [3.704, 5.013, 15.174], [8.151, 9.776, 11.208], [0.535, 9.109, 19.225], [2.118, 9.34, 17.832], [7.701, 7.825, 15.483], [5.81, 5.876, 19.776], [8.583, 7.762, 17.886], [1.241, 4.171, 11.027], [3.424, 4.27, 17.917], [6.685, 6.99, 14.052], [0.964, 7.809, 11.074], [1.419, 3.842, 14.518], [9.812, 5.101, 15.798], [9.679, 8.219, 12.086], [2.526, 6.54, 10.768], [3.697, 10.019, 15.012], [1.886, 9.917, 14.392], [9.84, 6.269, 14.165], [0.518, 5.938, 19.492], [4.705, 3.605, 16.302]]}, "run_times": ["melt and quench of 2 cells with the learned potential PET-MAD, 64 runs (165 atoms): 2,110 to 6,546 s each on 4 vCPUs (AMD EPYC, Intel Xeon).", "r²SCAN relaxation, 128 runs (165 atoms): 109 to 1,124 s each on 16 vCPUs (AMD EPYC, Intel Xeon).", "HSE06 single point, 4 runs (165 atoms): 453 to 757 s each on 16 vCPUs (AMD EPYC)."]}